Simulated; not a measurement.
{"formula": "Mn3O2F4", "space_group": "P-1", "property": "electric field gradients and quadrupole couplings", "method": {"name": "r²SCAN+U (U = 1.7 eV on Mn)", "program": "dft", "known_error": "In our tests on 74 crystals, none a known magnet or with a U, 83 quadrupole couplings lay typically 10% from the measured ones, but small ones can be far off, and in four salts with nearly degenerate d orbitals Fe's Mössbauer splittings were mostly 1.6 to 3 times too large."}, "notes": ["The gradients are for atoms at rest. Vzz is the tensor's principal value of largest size. A coupling is the size of eQVzz/h, for the isotope's tabulated quadrupole moment Q (Stone, IAEA, INDC(NDS)-0833, 2021). A site's number counts its element's sites in the structure's order.", "The gradients are those of the magnetic state, whose order, uneven filling of the orbitals or slight distortion can give a site a gradient or an asymmetry that the structure's symmetry forbids. Where it makes a site's atoms differ, the largest is given. An NQR line leaves out the hyperfine field of that order, which would split it.", "The remaining notes are on the crystal's structure and ground state.", "In our tests on five chlorides and bromides, the gap in r²SCAN with a U was up to 1.5 eV too narrow. We have tested no fluoride, whose gap may be several eV too narrow.", "r²SCAN+U can choose the wrong magnetic order, or give one to a crystal that really has none."], "caution": "Some of these results are doubtful; see the notes after them.", "values": {"sites": {"Mn1": {"Vzz_1e21_V_per_m2": 0.96, "asymmetry": 0.87, "Vzz_axis": "at 55° to its shortest bond (to O)", "isotope": "55Mn", "quadrupole_coupling_size_MHz": 7.67, "highest_NQR_line_MHz": 2.07}, "Mn2": {"Vzz_1e21_V_per_m2": 1.67, "asymmetry": 0.76, "Vzz_axis": "at 58° to its shortest bond (to O)", "isotope": "55Mn", "quadrupole_coupling_size_MHz": 13.3, "highest_NQR_line_MHz": 3.66}, "Mn3": {"Vzz_1e21_V_per_m2": 0.75, "asymmetry": 0.14, "Vzz_axis": "at 60° to its shortest bond (to O)", "isotope": "55Mn", "quadrupole_coupling_size_MHz": 6.0, "highest_NQR_line_MHz": 1.79}, "Mn4": {"Vzz_1e21_V_per_m2": 1.87, "asymmetry": 0.83, "Vzz_axis": "at 68° to its shortest bond (to O)", "isotope": "55Mn", "quadrupole_coupling_size_MHz": 15.0, "highest_NQR_line_MHz": 4.07}, "O1": {"Vzz_1e21_V_per_m2": -10.7, "asymmetry": 0.21, "isotope": "17O", "quadrupole_coupling_size_MHz": 6.61, "highest_NQR_line_MHz": 1.97}, "O2": {"Vzz_1e21_V_per_m2": -9.85, "asymmetry": 0.44, "isotope": "17O", "quadrupole_coupling_size_MHz": 6.1, "highest_NQR_line_MHz": 1.77}, "F1": {"Vzz_1e21_V_per_m2": -7.05, "asymmetry": 0.7}, "F2": {"Vzz_1e21_V_per_m2": 7.99, "asymmetry": 0.88}, "F3": {"Vzz_1e21_V_per_m2": 7.74, "asymmetry": 0.93}, "F4": {"Vzz_1e21_V_per_m2": -7.23, "asymmetry": 0.96}}}, "structure": {"cell": {"a": 4.687, "b": 5.695, "c": 7.869, "alpha": 87.23, "beta": 87.94, "gamma": 89.42}, "sites": [["Mn", "1a", 0, 0, 0], ["Mn", "1e", 0.5, 0.5, 0], ["Mn", "2i", 0.0303, 0.6668, 0.3184], ["Mn", "2i", 0.4515, 0.1663, 0.3243], ["O", "2i", 0.1814, 0.9443, 0.2126], ["O", "2i", 0.2945, 0.4665, 0.2127], ["F", "2i", 0.1913, 0.6148, 0.575], ["F", "2i", 0.2372, 0.2908, 0.9029], ["F", "2i", 0.2742, 0.7915, 0.8947], ["F", "2i", 0.2871, 0.1325, 0.5751]], "relaxed_in": "r²SCAN+U (U = 1.7 eV on Mn)", "starting_structure": "a calculated one from the Materials Project"}, "ground_state": {"method": "r²SCAN+U", "program": "dft", "energy_above_hull_meV_per_atom": 46, "magnetic_order": "ferromagnetic", "kind_of_order_is_decided_in_this_method": false}, "notes_on_the_results": {"notes": ["By Löwdin's projections, Mn1's d orbitals hold 4.97 electrons, and dxy + dx²−y² − (dxz + dyz)/2 − dz² is −0.06, with z along the axis of Vzz; Mn2's d orbitals hold 4.96 electrons, and dxy + dx²−y² − (dxz + dyz)/2 − dz² is −0.07, with z along the axis of Vzz; Mn4's d orbitals hold 5.14 electrons, and dxy + dx²−y² − (dxz + dyz)/2 − dz² is −0.02, with z along the axis of Vzz. These counts move charge from anions to cations, so they compare only between sites with like neighbours, and to about 0.03 electron. A positive imbalance makes Vzz more positive, but uneven p orbitals, which aren't counted, often outweigh it.", "Where the asymmetry is near 1, Vzz's sign and axis say little.", "The remaining notes are on the crystal's structure and ground state.", "Another structure of this formula, one from the Materials Project in space group P4_2/mnm, lies 15 meV per atom below the crystal.", "The magnetic order is undecided, since the lowest states are too close to rank with confidence.", "The electrons with a U may settle in several states, and this is the lowest that a search found in this cell."]}, "run_times": {"this_property": ["r²SCAN+U single point with electric field gradients (18 atoms, 180 k-points, spin-polarised): 1.7 min on 16 vCPUs (Intel Xeon).", "r²SCAN+U single point (18 atoms, 180 k-points, spin-polarised): 1.8 min on 16 vCPUs (Intel Xeon).", "Together these used 56 vCPU-minutes."]}}